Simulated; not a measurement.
{"formula": "HfZr3O8", "space_group": "P1", "property": "point defect", "of": {"defect": "Al on Hf's site"}, "method": {"name": "HSE06 supercell at one k-point, with the atoms relaxed from where r²SCAN left them after a search in PBEsol, and corrected for its size, with r²SCAN's changes of energy in a larger supercell of 192 atoms", "program": "VASP 6.6.1, with our DFT code for the band gap and the permittivities, and pydefect 0.10.1 for the correction", "known_error": "Only two deep acceptors' levels were checked, which were 0.06 and 0.13 eV deeper than measured; those tests had no larger supercell and no relaxation in the hybrid."}, "notes": ["Charges from +1 to −1 were calculated, in a supercell of 96 atoms whose images lie 10.6 Å apart. There, at one mean-value k-point, away from Γ, VASP relaxed 25 defect structures with PBEsol, and then, with r²SCAN, the best at each charge that the defect held. A relaxation stops, often at its first step in the second functional, once it is predicted to gain under 4 meV more in the first or 8 meV in the second, and that gain is counted. One that runs out of steps may have up to 50 meV left. The size correction (after Kumagai and Oba) uses a static permittivity of 21 to 27 by axis.", "This Al has no valence electron left to give once the defect's charge is −1, so at +1 the further holes are on the host's atoms, some of which may have formed a new bond. Only the nearest neighbours are listed, so longer bonds may be left out.", "The remaining notes are on the crystal's structure and ground state.", "The gap in r²SCAN is typically 20 to 30% too narrow, by our tests."], "caution": "Some of these results are doubtful; see the notes after them.", "values": {"host_band_gap_eV": 5.56, "stable_charges": [1, -1], "transition_levels": [{"charges": "+1/-1", "above_valence_band_eV": 1.35, "below_conduction_band_eV": 4.21}]}, "structure": {"cell": {"a": 5.062, "b": 5.088, "c": 5.276, "alpha": 89.92, "beta": 89.98, "gamma": 89.85}, "sites": [["Hf", "1a", 0, 0, 0], ["Zr", "1a", 0.0015, 0.4996, 0.5627], ["Zr", "1a", 0.534, 0.9992, 0.501], ["Zr", "1a", 0.5339, 0.4999, 0.0624], ["O", "1a", 0.1996, 0.8585, 0.6688], ["O", "1a", 0.2, 0.3551, 0.8999], ["O", "1a", 0.3337, 0.8597, 0.1672], ["O", "1a", 0.3392, 0.361, 0.4006], ["O", "1a", 0.732, 0.7508, 0.8025], ["O", "1a", 0.7329, 0.2495, 0.7626], ["O", "1a", 0.8059, 0.7519, 0.3005], ["O", "1a", 0.807, 0.2502, 0.261]], "relaxed_in": "r²SCAN", "starting_structure": "an ordered model of a disordered alloy, made by putting other elements into a structure from the Materials Project or the Crystallography Open Database and relaxing it with the learned potential PET-OMat"}, "ground_state": {"method": "r²SCAN", "program": "our DFT code", "energy_above_hull_meV_per_atom": 18, "magnetic_order": "none"}, "notes_on_the_results": {"notes": ["VASP then relaxed the perfect cell and three of the defect's structures in HSE06, on the same lattice. The perfect cell's atoms moved by up to 0.02 Å, which gained 0.04 eV, and the defect's structures were given the same moves beforehand. The valence-band top is the perfect cell's highest level, moved by r²SCAN's step from its k-point to the true top. The gap of 5.56 eV is HSE06's by our DFT code on r²SCAN's structure, plus the 0.02 eV by which relaxing widened it at the cell's k-point. These values leave out spin–orbit coupling, which hardly changes the ground state's gap.", "With r²SCAN, VASP also relaxed the states that are stable or nearly so in a larger supercell, of 192 atoms whose images lie 14.3 Å apart, and corrected them likewise. That changed their energies by 0.00 eV at +1, +0.02 eV at 0 and +0.02 eV at −1. HSE06 wasn't run in that cell, and its energies at those charges are given the same changes.", "As the Fermi level rises through the gap, the defect's charge goes from +1 to −1. (+1/−1) lies 1.35 eV above the valence-band top and 4.21 eV below the conduction-band bottom. It takes more than one electron at once (negative U), and there the charge 0 lies 0.29 eV higher.", "Counting from the valence-band top, the study from r²SCAN's energies, in HSE06's gap of 5.54 eV on r²SCAN's structure, has (+1/−1) at 1.19 eV.", "At a charge of −1, it has 6 O at 1.90 to 2.13 Å, where Hf had 7 O at 2.04 to 2.27 Å (of which 1 O is now 2.86 Å away), and lies 0.3 Å off the site. At a charge of +1, it has 6 O at 1.82 to 2.24 Å, where Hf had 7 O at 2.04 to 2.27 Å (of which 1 O is now 2.77 Å away), and lies 0.5 Å off the site, and one O atom has moved 1.0 Å off its site.", "The defect's own relaxation in HSE06 gained 0.05 eV at +1, 0.06 eV at 0 and 0.01 eV at −1.", "The following capture's numbers are only for information, and aren't settled, since one of its two states isn't counted as stable. At a charge of 0 the defect can capture an electron from the conduction-band bottom, which frees 4.50 eV. The atoms then move, by 2.8 amu^½ Å in mass-weighted distance, and give 1.61 eV to phonons, so the emission peaks at 2.89 eV. Of that relaxation, 0.35 eV is the correction for the cell's size, mostly for the ions' polarisation beyond it. The motion and its forces are only those within the cell. By the forces that set off that motion, the phonons' mean energy is 55 meV, and so the Huang–Rhys factor is 29. That makes the band 0.70 eV wide at half its height in the cold, and 0.79 eV at 300 K. The two states' parabolas cross 1.3 eV up, which is the classical barrier to capture without light. Any error in HSE06's gap passes into these energies. This capture is at the level (0/−1), 1.06 eV above the valence-band top and 4.50 eV below the conduction-band bottom. That isn't among the levels above, since the state at a charge of 0 misses being stable by 0.29 eV where it comes nearest. In that state, with one unpaired electron and 73% of the atoms' spin on one O, it has 6 O at 1.91 to 2.02 Å, where Hf had 7 O at 2.04 to 2.27 Å (of which 1 O is now 2.88 Å away), and lies 0.3 Å off the site.", "HSE06 often makes so wide a gap too narrow, by a few tenths of an eV or, in the widest, by over 2 eV, so levels may lie further from one edge or both than is given, and one just inside the true gap may be missed."]}, "run_times": {"this_property": ["Our DFT code, r²SCAN single point (12 atoms, 72 k-points): 7 s on 4 vCPUs (AMD EPYC 9R45).", "Our DFT code, HSE06 single point with band energies (12 atoms, 36 k-points, bands at 8 k-points): 76 s on 16 vCPUs (AMD EPYC).", "Our DFT code, r²SCAN single point with band energies (12 atoms, 128 k-points, bands at 4 k-points): 14 s on 4 vCPUs (Intel Xeon 6975P-C).", "Our DFT code, r²SCAN DFPT Γ-point phonons, permittivity and Born charges with their ground state (12 atoms, 72 k-points, further k-points of its own for the field's response): 3.4 min on 4 vCPUs (Intel Xeon Platinum 8259CL).", "pydefect, finite-size charge corrections, 30 runs: 1 to 3 s each on 4 vCPUs, summing to 58 s.", "Its runs, timed or not, include those on the perfect crystal, and the semilocal search for the defect's structures."]}}